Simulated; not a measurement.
{"film": "amorphous InGaZnO₄ of low density (4.75 g/cm³)", "defect": "one H in an oxygen vacancy", "method": "Plane-wave PAW DFT in VASP 6.6.1, with the potentials In_d, Ga_d_GW, Zn, O and H, at 450 eV, in a periodic amorphous cell of about 72 metal atoms, made self-consistent at the one k-point (¼, ¼, ¼). Each run begins with a rough one in PBEsol, which in a charged cell gives a BRMIX warning, as it starts from neutral atoms. Every run is a single point at a structure that r²SCAN relaxed in our DFT code, in a cell that a learned potential had quenched. A defect's structure is a minimum from a search about one site. It needn't be the lowest there, nor its charge the stable one. The cell has one defect for about 100 O, and a uniform background cancels any charge. Its O are matched to the perfect film's by the least movement, which also names any vacant site, and a distance from the defect is from the nearest of that site and its H. r²SCAN and LAK are meta-GGAs, and HSE06 is a screened hybrid. A quadrupole coupling, as NMR sees it, is C_Q = eQV_zz/h, where V_zz is the largest principal value in size of the electric field gradient at the nucleus, with the atoms at rest and no spin. η is that tensor's asymmetry, from 0 to 1, and near 1 the sign of C_Q means little. Q is 2.85783 for ²H, −25.58 for ¹⁷O, 772 for ¹¹⁵In, 107 for ⁷¹Ga and 122 for ⁶⁷Zn, in mb (Pyykkö, Mol. Phys. 116, 1328, 2018), the last good to 8%. The cores are frozen, so their polarisation is left out. The atoms described are any H, any hydroxyl's O, the nearest metal to any H on metal and, where electrons are trapped, the nearby metal or pair of metals whose spheres gain most s electrons in r²SCAN. Beside an H, those must also match the metals that hold the electrons in our DFT code. If that leaves no O or no metal, the most changed one is added, which is that within 4 Å whose 1s level the defect moves most, up or down. In, Ga and Zn count as bonded to O within 2.65, 2.35 and 2.5 Å, and to H within 2.45, 2.2 and 2.25, and H to O within 1.3.", "film's_making": "The film is modelled by 8 cubic, periodic and stoichiometric cells of 168 atoms, with no surface and no hydrogen of their own. A learned potential cooled each from a melt, at 10 K/ps from 1,900 to 700 K, in a swollen box that it then released, which left it less dense, with wider voids. r²SCAN relaxed the cells to zero pressure, though a cube keeps a shear stress of about 1 GPa, and aged them: it put a vacancy (neutral, and +2) or a proton at each O, or a hydride beside each metal atom, relaxed, undid that and relaxed again, and kept any form that was over 0.04 eV lower with no O–O or metal–metal bond. A wider search can still find lower ones. A sputtered or ALD film isn't made so, and its structure may differ.", "known_errors": "Against PySCF's r²SCAN with all electrons in 11 small molecules, the gradients at In, Ga and Zn were on average 10 to 12% too small with the usual potentials, and 2 to 4% with semicore ones, which free the next s and p shells. With either they were about 4% too small at O, and 3% too large at H. In four cells of amorphous InGaZnO₄, semicore potentials raised In's by 10%, Ga's by 9% and Zn's by 4%. No value here is corrected for that. In five defects' cells with the usual potentials, a cutoff of 600 eV or four k-points moved an element's in r²SCAN by under 1% on average. No larger cell was tried, and no second code has repeated a film.", "lab_check": "Against seven measured couplings of Zn, Ga and O in crystalline oxides and hydroxides, r²SCAN's median miss was 20%, which misses our bar of 15%, LAK's 20% and HSE06's 18%. r²SCAN's were 20 to 26% too small at three Ga, 43% at the one Zn, and up to 17% too large at three O. With semicore potentials, which we tried afterwards, its median miss was 18%. We found none at In or H, or in a film.", "series": "Quadrupole couplings: single H atoms in oxygen vacancies in amorphous InGaZnO₄ of low density (4.75 g/cm³)", "cell": {"name": "cell 7, site 148", "atoms_with_no_defect": "In24 Ga24 Zn24 O96", "side_Å": 13.74, "film's_density_g/cm³": 4.75}, "charge": "+1", "hydrogen_is": "H on metal", "metals_about_the_vacant_site_in_the_perfect_film": "InGaZn", "atoms_within_4_Å_of_the_defect_or_described_below,_by_their_numbers_in_this_cell,_xyz_in_Å": "the vacant site: -0.32 -0.36 0.19; H 167: 0.00 0.00 0.00; In 17: 1.08 0.23 -1.40; Zn 52: 1.00 -0.64 1.36; O 78: -0.72 -1.78 1.44; Ga 44: -2.23 -1.44 0.21; O 164: 2.26 1.51 -0.21; O 125: -2.55 -0.72 -1.47; O 102: 1.37 0.64 2.74; O 91: 0.67 -3.17 -0.78; O 136: -0.28 -1.04 -2.98; Ga 24: -0.52 -3.51 0.54; O 151: 2.61 -1.62 1.10; O 123: -3.62 -0.50 0.91; O 117: 2.47 -1.21 -1.96; O 153: 0.76 1.40 -3.03; O 162: -2.34 -3.32 0.18; Zn 48: -1.67 -1.96 3.27; O 86: -1.24 -0.23 3.91; Ga 46: -2.13 -1.38 -3.13; In 23: 1.01 -2.65 -2.76", "nuclei": [{"nucleus": "²H of atom 167", "is": "an H on metal", "neighbours_(and_how_many_O_each_metal_has)": "In at 1.78 Å (4 O), Zn at 1.81 Å (3 O); nearest O at 2.40 and 2.72 Å", "C_Q_MHz": {"r²SCAN": 0.047, "LAK": 0.049, "HSE06": 0.048}, "η": {"r²SCAN": 0.66, "LAK": 0.64, "HSE06": 0.7}}, {"nucleus": "¹⁷O of atom 78", "is": "the most changed O within 4 Å", "neighbours_(and_how_many_O_each_metal_has)": "Ga at 1.96 Å (4 O), Ga at 1.97 Å (4 O), Zn at 2.07 Å (3 O), Zn at 2.07 Å (4 O)", "from_the_defect_Å": 1.94, "in_the_perfect_film": "Ga at 1.89 Å (4 O), Zn at 2.01 Å (4 O), Zn at 2.03 Å (4 O), Ga at 2.08 Å (5 O)", "moved_from_there_Å": 1.38, "in_the_perfect_film_in_r²SCAN": {"C_Q_MHz": -2.97, "η": 0.5}, "C_Q_MHz": {"r²SCAN": -1.93, "LAK": -1.98, "HSE06": -1.93}, "η": {"r²SCAN": 0.54, "LAK": 0.59, "HSE06": 0.56}}, {"nucleus": "¹¹⁵In of atom 17", "is": "the nearest metal to an H on metal", "neighbours": "O at 2.03, 2.08, 2.10 and 2.44 Å; H at 1.78 Å; nearest metal Zn at 2.90 Å", "from_the_defect_Å": 1.78, "in_the_perfect_film": "O at 2.05, 2.06, 2.10, 2.11 and 2.39 Å; nearest metal Zn at 3.03 Å", "moved_from_there_Å": 0.18, "in_the_perfect_film_in_r²SCAN": {"C_Q_MHz": -162, "η": 0.29}, "C_Q_MHz": {"r²SCAN": -233, "LAK": -231, "HSE06": -245}, "η": {"r²SCAN": 0.52, "LAK": 0.52, "HSE06": 0.52}}], "other_atoms_within_4_Å": {"columns": "the atom (and its neighbours), its distance from the defect in Å, C_Q in MHz in the perfect film in r²SCAN, the same here in r²SCAN, LAK and HSE06, and η here in r²SCAN", "rows": ["Zn 52 (3 O and 1 H, was 4 O) 1.79 15.7 25.5 25.9 26.1 0.18", "Ga 44 (4 O) 2.20 -18.2 22.3 22.4 23.1 0.79", "O 164 (In2Ga) 2.72 4.59 4.15 3.85 4.40 0.29", "O 125 (InGa2) 2.80 4.77 5.18 4.85 5.33 0.81", "O 102 (GaZn2) 3.12 5.59 5.81 5.39 6.00 0.20", "O 91 (In2Ga) 3.14 -5.32 4.95 4.65 -5.17 0.98", "O 136 (In2Ga2) 3.17 3.58 3.62 3.38 3.78 0.16", "Ga 24 (4 O) 3.18 13.0 24.4 24.4 25.4 0.22", "O 151 (InZn2) 3.26 5.52 5.68 5.26 5.91 0.37", "O 123 (In2Ga) 3.38 4.88 4.43 4.09 4.60 0.34", "O 117 (In3Zn) 3.38 2.61 2.32 2.05 2.50 0.67", "O 153 (In2Ga) 3.42 5.59 5.49 4.90 5.79 0.10", "O 162 (Ga2Zn) 3.59 4.76 4.11 3.89 4.19 0.26", "Zn 48 (4 O) 3.73 30.7 -17.8 -18.0 -18.5 0.76", "O 86 (Ga2Zn) 3.84 4.80 5.21 4.76 5.41 0.26", "Ga 46 (4 O) 3.92 26.7 29.6 29.5 30.6 0.43", "In 23 (5 O) 3.96 363 361 356 381 0.38"]}, "run_times": ["r²SCAN ground state, with core levels and field gradients, in VASP, 2 runs (168 atoms): 590 to 931 s each on 16 vCPUs (AMD EPYC, Intel Xeon).", "LAK ground state, with core levels and field gradients, in VASP (168 atoms): 1,313 s on 16 vCPUs (AMD EPYC).", "HSE06 ground state, with core levels and field gradients, in VASP (168 atoms): 2,778 s on 16 vCPUs (Intel Xeon)."]}